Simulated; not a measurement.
{"formula": "Ag4SiO4", "space_group": "P4_2/n", "property": "point defect", "of": {"defect": "C on O's site"}, "method": {"name": "DD-RSH-CAM supercell at one k-point, with the atoms held where r²SCAN left them after a search in PBEsol, and corrected for its size", "program": "VASP 6.6.1, with our DFT code for the band gap and the permittivities, and pydefect 0.10.1 for the correction", "known_error": "Four deep acceptors' levels were 0.4 to 1.2 eV deeper than measured."}, "notes": ["Charges from +2 to −2 were calculated, in a supercell of 72 atoms whose images lie 10.5 Å apart. There, at one mean-value k-point, away from Γ, VASP relaxed 16 defect structures with PBEsol, and then, with r²SCAN, the best at each charge that the defect held. A relaxation stops, often at its first step in the second functional, once it is predicted to gain under 4 meV more in the first or 8 meV in the second, and that gain is counted. One that runs out of steps may have up to 50 meV left. The size correction (after Kumagai and Oba) uses a static permittivity of 8.6 to 9.1 by axis.", "Only the nearest neighbours are listed, so longer bonds may be left out.", "In our tests on nine oxides of Zn, Cd or main-group metals, DD-RSH-CAM's gap was always wider than the measured one, by 0.7 eV on average. So this gap may be too wide, and levels may lie nearer one edge or both than is given.", "The remaining notes are on the crystal's structure and ground state.", "r²SCAN puts Cu's and Ag's filled d levels too high, so such a compound's gap is typically 0.8 to 1.5 eV too narrow, and can close."], "caution": "Some of these results are doubtful; see the notes after them.", "values": {"host_band_gap_eV": 2.51, "stable_charges": [2, 0, -1], "further_charges_may_be_stable": true, "transition_levels": [{"charges": "+2/0", "above_valence_band_eV": 1.05, "below_conduction_band_eV": 1.46}, {"charges": "0/-1", "above_valence_band_eV": 1.8, "below_conduction_band_eV": 0.72}]}, "structure": {"origin_choice": 2, "cell": {"a": 7.415, "c": 4.758}, "sites": [["Ag", "8g", 0.0733, 0.6389, 0.208], ["Si", "2a", 0.25, 0.25, 0.25], ["O", "8g", 0.0794, 0.1871, 0.0549]], "relaxed_in": "r²SCAN", "starting_structure": "a measured one from the Crystallography Open Database"}, "ground_state": {"method": "r²SCAN", "program": "our DFT code", "energy_above_hull_meV_per_atom": 0, "magnetic_order": "none"}, "notes_on_the_results": {"notes": ["VASP then ran DD-RSH-CAM on five of the defect's structures and on the perfect cell, with the atoms held. Those are the states that were stable in r²SCAN or might become so, and the hybrid hasn't tested any other charge. The valence-band top is the perfect cell's highest level, moved by r²SCAN's step from its k-point to the true top, and the gap of 2.5 eV is DD-RSH-CAM's by our DFT code. DD-RSH-CAM's share of exact exchange falls from 100% at short range to 19% at long range, which is the inverse of the crystal's electronic permittivity, and is half way between at 0.4 Å.", "As the Fermi level rises through the gap, the defect's charge goes from +2 to 0, then −1. (+2/0) lies 1.05 eV above the valence-band top and 1.46 eV below the conduction-band bottom. It takes more than one electron at once, but there the charge +1 lies 0.01 eV higher, so near that a negative U isn't shown. (0/−1) lies 1.80 eV above the valence-band top and 0.72 eV below the conduction-band bottom.", "Counting from the valence-band top, the study from r²SCAN's energies, in HSE06's gap of 1.8 eV, has (+1/0) at 0.78 eV; (0/−1) at 1.43 eV. That puts (+1/0) 1.07 eV and (0/−1) 0.42 eV below HSE06's conduction-band bottom.", "At a charge of −1, with one unpaired electron and 63% of the atoms' spin on one C and one Ag, it has 1 Si at 1.83 Å and 3 Ag at 2.02 to 2.21 Å, where O had 1 Si at 1.64 Å and 2 Ag at 2.13 Å, and lies 0.4 Å off the site. At a charge of 0, it has 1 Si at 1.86 Å and 3 Ag at 2.02 to 2.23 Å, where O had 1 Si at 1.64 Å and 2 Ag at 2.13 Å, and lies 0.3 Å off the site. At a charge of +2, it has 1 O at 1.35 Å, 1 Si at 1.83 Å and 2 Ag at 2.04 to 2.09 Å, where O had 1 Si at 1.64 Å and 2 Ag at 2.13 Å, and lies 0.5 Å off the site, and one O atom has moved 1.0 Å towards the defect's site.", "At a charge of +1, DD-RSH-CAM leaves a force of 1.4 eV/Å, net of any in the perfect cell, on an atom of a localised state that misses being stable by 0.01 eV, so that state might gain up to some tenths of an eV by relaxing.", "In r²SCAN another spin lay about as low at a charge of 0. The hybrid wasn't run with that spin, so such a charge may be more stable than it seems here."]}, "run_times": {"this_property": ["Our DFT code, r²SCAN DFPT permittivity and Born charges with their ground state (18 atoms, 90 k-points, further k-points of its own for the field's response): 2.4 min on 4 vCPUs (Intel Xeon 6975P-C).", "Our DFT code, RPA@r²SCAN dielectric matrix at one q-point with its ground state (18 atoms, 2 k-points, 1,091 empty bands, 150 eV screening cutoff): 13 s on 16 vCPUs (AMD EPYC).", "Our DFT code, DD-RSH-CAM single point (18 atoms, 54 k-points): 77 s on 16 vCPUs (Intel Xeon).", "Our DFT code, DD-RSH-CAM's screened stand-in single point with band energies (18 atoms, 54 k-points, bands at 2 k-points): 1.8 min on 16 vCPUs (AMD EPYC).", "Our DFT code, r²SCAN single point (18 atoms, 45 k-points): 9 s on 4 vCPUs (AMD EPYC).", "Our DFT code, HSE06 single point with band energies (18 atoms, 54 k-points, bands at 2 k-points): 82 s on 16 vCPUs (AMD EPYC).", "Our DFT code, r²SCAN single point with band energies (18 atoms, 64 k-points, bands at 4 k-points): 10 s on 4 vCPUs (AMD EPYC).", "Our DFT code, r²SCAN DFPT Γ-point phonons, permittivity and Born charges with their ground state (18 atoms, 90 k-points, further k-points of its own for the field's response): 4.6 min on 4 vCPUs (Intel Xeon 6975P-C).", "pydefect, finite-size charge corrections, 20 runs: 2 to 3 s each on 4 vCPUs (AMD EPYC), summing to 41 s.", "Its runs, timed or not, include those on the perfect crystal, and the semilocal search for the defect's structures."]}}